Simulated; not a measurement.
{"formula": "AgGaS2", "space_group": "Pna2_1", "property": "point defect", "of": {"defect": "S on Ga's site"}, "method": {"name": "r²SCAN supercell at one k-point, searched from several starting structures in PBEsol, corrected for its size, and set against HSE06's band edges", "program": "VASP 6.6.1, with our DFT code for the band edges and the permittivity, and pydefect 0.10.1 for the correction"}, "notes": ["Charges from +3 to −3 were calculated, in a supercell of 64 atoms whose images lie 12.3 Å apart. There, at one mean-value k-point, away from Γ, VASP relaxed 25 defect structures with PBEsol, and then, with r²SCAN, the best at each charge that the defect held. A relaxation stops, often at its first step in the second functional, once it is predicted to gain under 4 meV more in the first or 8 meV in the second, and that gain is counted. One that runs out of steps may have up to 50 meV left. The size correction (after Kumagai and Oba) uses a static permittivity of 8.7 to 9.1 by axis.", "The remaining notes are on the crystal's structure and ground state.", "r²SCAN puts Cu's and Ag's filled d levels too high, so such a compound's gap is typically 0.6 to 1.1 eV too narrow, and can close."], "caution": "Some of these results are doubtful; see the notes after them.", "structure": {"cell": {"a": 6.631, "b": 8.043, "c": 6.478}, "sites": [["Ag", "4a", 0.0856, 0.1263, 0], ["Ga", "4a", 0.0689, 0.6261, 0.008], ["S", "4a", 0.0589, 0.6083, 0.6545], ["S", "4a", 0.1001, 0.1404, 0.6097]], "relaxed_in": "r²SCAN", "starting_structure": "a guess, made by putting other elements into another crystal's structure, and relaxing or resizing it with learned potentials"}, "values": {"host_band_gap_eV": 2.38, "stable_charges": [1, 0, -1, -2, -3], "transition_levels": [{"charges": "+1/0", "above_valence_band_eV": 0.67, "below_conduction_band_eV": 1.71}, {"charges": "0/-1", "above_valence_band_eV": 1.08, "below_conduction_band_eV": 1.3}, {"charges": "-1/-2", "above_valence_band_eV": 2.2, "below_conduction_band_eV": 0.18}, {"charges": "-2/-3", "above_valence_band_eV": 2.36, "below_conduction_band_eV": 0.02}], "formation_energy_with_fermi_level_at_valence_band_top_eV": {"+1": 1.53, "0": 2.2, "-1": 3.29, "-2": 5.49, "-3": 7.85}, "formation_energy_with_fermi_level_in_mid_gap_eV": 2.09, "growth_for_these_energies": {"favours_the_defect": "most", "chemical_potentials_from_elements_at_0_K_eV": {"S": 0.0, "Ga": -2.28}, "in_equilibrium_with": ["elemental S", "solid AgS₂ (structure by analogy)"]}, "opposite_growth": {"chemical_potentials_from_elements_at_0_K_eV": {"S": -0.97, "Ga": -0.58}, "in_equilibrium_with": ["elemental Ag", "solid GaS from the Materials Project"], "adds_to_formation_energy_eV": 2.67}, "unpaired_electrons": {"+1": 0, "0": 1, "-1": 0, "-2": 1, "-3": 0}, "capture_of_a_carrier": {"charge_before": 0, "captures": "electron", "zero_phonon_line_eV": 1.3, "relaxation_energy_eV": 0.48, "mean_phonon_energy_meV": 25, "huang_rhys_factor": null, "classical_barrier_to_nonradiative_capture_eV": 0.35, "emission_peak_if_radiative_eV": 0.82, "emission_width_at_300_K_eV": 0.39}}, "ground_state": {"method": "r²SCAN", "program": "our DFT code", "energy_above_hull_meV_per_atom": 0, "magnetic_order": "none"}, "notes_on_the_results": {"notes": ["Aligned by the mean electrostatic potential, HSE06's valence-band top lies 0.48 eV below r²SCAN's, and its conduction-band bottom 0.22 eV above r²SCAN's, whose gap is 1.68 eV with the supercell's settings. Unless it is said below, a deep level stays put while those edges move, so its depth changes by that edge's shift.", "At a charge of +1, it has 2 S at 2.05 to 2.27 Å, where Ga had 4 S at 2.29 Å (of which 2 S are now 2.61 Å away). At a charge of 0, with one unpaired electron and 58% of the atoms' spin on two S, it has 2 S at 2.07 to 2.24 Å, where Ga had 4 S at 2.29 Å (of which 2 S are now 2.66 to 2.92 Å away), and lies 0.5 Å off the site. At a charge of −1, it has 2 S at 2.18 Å, where Ga had 4 S at 2.29 Å (of which 2 S are now 2.71 to 3.17 Å away), and lies 1.0 Å off the site. At a charge of −2, with one unpaired electron and 68% of the atoms' spin on two S and one Ag, it has 1 S at 1.98 Å and 1 Ga at 2.26 Å, where Ga had 4 S at 2.29 Å (of which 3 S are now 3.22 to 3.35 Å away), and lies 1.9 Å off the site, and one S atom has moved 1.3 Å away from the defect's site. At a charge of −3, it has 1 S at 2.05 Å and 1 Ga at 2.19 Å, where Ga had 4 S at 2.29 Å (of which 3 S are now 3.12 to 3.38 Å away), and lies 2.0 Å off the site, and one S atom has moved 1.3 Å away from the defect's site.", "At a charge of 0 the defect can capture an electron from the conduction-band bottom, which frees 1.30 eV. The atoms then move, by 14.0 amu^½ Å in mass-weighted distance, and give 0.48 eV to phonons, so the emission peaks at 0.82 eV. Of that relaxation, 0.08 eV is the correction for the cell's size, mostly for the ions' polarisation beyond it. The motion and its forces are only those within the cell. By the forces that set off that motion, the phonons' mean energy is 25 meV, and so the Huang–Rhys factor is 19. That makes the band 0.26 eV wide at half its height in the cold, and 0.39 eV at 300 K. The two states' parabolas cross 0.35 eV up, which is the classical barrier to capture without light. Any error in HSE06's gap passes into these energies. Stiff modes rule the phonons' mean energy, and far softer ones the atoms' motion, so that Huang–Rhys factor can't be trusted. In our tests in GaN, this method's emission peaks were 0.15 to 0.9 eV too low.", "That near the conduction-band bottom, and at so high a charge, (−1/−2) and (−2/−3) may not lie in the gap at all, given the error of the correction for the cell's size.", "The size correction reaches 1.9 eV, so the energy at a charge of −3 is less sure. The level (−1/−2) lies inside r²SCAN's own conduction band, and would leave the gap if it moved with that edge to HSE06's. The level (−2/−3) lies inside r²SCAN's own conduction band, and would leave the gap if it moved with that edge to HSE06's. The charge −2 is stable by only 0.08 eV, which is within this method's error, so it may not be stable at all. At a charge of −3 it has moved so far that it is really an interstitial beside a vacancy. Only the nearest neighbours are listed, so longer bonds may be left out.", "Another form of this crystal is 3 meV per atom lower, so this one may be unstable to a distortion that this supercell can't hold."], "on_the_method": {"known_error": "This sort of defect wasn't checked systematically, but donors' levels deeper than 0.1 eV were 0.4 eV from measured ones on average, and anion vacancies' 0.6 eV; formation energies were 0.5 eV off for Schottky and Frenkel pairs, nearly all in halides, and a like calculation of neutral oxygen vacancies was 0.8 eV off."}}, "run_times": {"this_property": ["Our DFT code, r²SCAN single point (16 atoms, 36 k-points): 17 s on 4 vCPUs (AMD EPYC).", "Our DFT code, HSE06 single point with band energies (16 atoms, 36 k-points, bands at 1 k-point): 1.8 min on 16 vCPUs (AMD EPYC).", "Our DFT code, r²SCAN single point with band energies (16 atoms, 64 k-points, bands at 4 k-points): 21 s on 4 vCPUs (AMD EPYC).", "Our DFT code, r²SCAN DFPT Γ-point phonons, permittivity and Born charges with their ground state (16 atoms, 48 k-points, further k-points of its own for the field's response): 1.9 min on 16 vCPUs (AMD EPYC).", "pydefect, finite-size charge corrections, 34 runs: 2 s each on 4 vCPUs (Intel Xeon), summing to 68 s.", "Its runs, timed or not, include those on the perfect crystal, and any on an element, but not those behind its hull of competing phases."]}}